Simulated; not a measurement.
{"series": "CH3C(CH2)NCH* → CH2C(CH2)NCH* + H*, on the clean faces of conductors", "what_changes": "the face", "about": "These values are gathered from the members' own records, and the series may have further members that aren't given here. A pair of members is compared in the methods that have both. The methods disagree on it if two put it in opposite orders, each by more than any stated margin, and it's otherwise too close to tell if one is within that margin. Signs are counted likewise. A percentage is null where the mean size is within the margin. Agreement between methods doesn't show that they're right.", "quantities": [{"quantity": "the reaction's energy, in eV", "methods_and_checks": ["Plane-wave PAW DFT. rev-vdW-DF2 made the structures and vibrations, from starts that learned potentials proposed, and r²SCAN+rVV10, optB88-vdW and RPBE are single points on those structures. optB88-vdW is close kin to rev-vdW-DF2, so their agreement shows little, and RPBE has no dispersion, so it binds large fragments too weakly. A star marks what is adsorbed. Each fragment is alone in its cell on a clean face, where a film that grows is crowded and rough. Energies are electronic, with no zero-point energy unless they say so. Against 9 binding energies of H, O and small molecules on Ru, Rh and Ir, derived from measurements, the mean absolute error was 0.33 eV (29% of the mean size) in rev-vdW-DF2, 0.49 (43%) in r²SCAN+rVV10, 0.33 (29%) in optB88-vdW and 0.29 (25%) in RPBE. In rev-vdW-DF2, all of them were too strong. RPBE's error is mostly that of NH₃ and two alkanes, which it binds too weakly or not at all. In rev-vdW-DF2, 7 differences between them of over 0.2 eV (0.61 on average) were 25% off, and 100% had the right sign. So rev-vdW-DF2 missed our pass mark (0.2 eV and 25%, with differences under 50% off and 85% right in sign). Trends between faces are barely tested. No measured case had a halogen, a precursor or a large ligand, or was on Mo or a compound."], "members": [{"member": "CoSi₂(111)", "rev-vdW-DF2": 0.09, "r²SCAN+rVV10": -0.06, "optB88-vdW": 0.17, "RPBE": 0.43}, {"member": "NiSi(010)", "rev-vdW-DF2": 0.1, "r²SCAN+rVV10": 0.03, "optB88-vdW": 0.1, "RPBE": 0.25}], "agreement": {"margin": 0.05, "all methods but RPBE": {"on_each_member's_sign": {"agree": 0, "disagree": 1, "too_close_to_tell": 1}, "on_each_pair's_order": {"agree": 0, "disagree": 1}}, "all methods": {"on_each_member's_sign": {"agree": 0, "disagree": 1, "too_close_to_tell": 1}, "on_each_pair's_order": {"agree": 0, "disagree": 1}}, "r²SCAN+rVV10 against rev-vdW-DF2": {"on_each_member's_sign": {"agree": 0, "disagree": 1, "too_close_to_tell": 1}, "on_each_pair's_order": {"agree": 0, "disagree": 0, "too_close_to_tell": 1}, "mean_difference": -0.11, "mean_absolute_difference_as_percent_of_the_mean_size": 115.8, "mean_absolute_difference_in_changes_between_members_as_percent_of_their_mean_size": null}, "optB88-vdW against rev-vdW-DF2": {"on_each_member's_sign": {"agree": 2, "disagree": 0}, "on_each_pair's_order": {"agree": 0, "disagree": 0, "too_close_to_tell": 1}, "mean_difference": 0.04, "mean_absolute_difference_as_percent_of_the_mean_size": 42.1, "mean_absolute_difference_in_changes_between_members_as_percent_of_their_mean_size": null}, "RPBE against rev-vdW-DF2": {"on_each_member's_sign": {"agree": 2, "disagree": 0}, "on_each_pair's_order": {"agree": 0, "disagree": 0, "too_close_to_tell": 1}, "mean_difference": 0.245, "mean_absolute_difference_as_percent_of_the_mean_size": 257.9, "mean_absolute_difference_in_changes_between_members_as_percent_of_their_mean_size": null}}}, {"quantity": "the barrier, as the rise from the reactants to the highest of them, the top and the products, in eV", "methods_and_checks": ["Plane-wave PAW DFT. rev-vdW-DF2 made the structures and vibrations, from starts that learned potentials proposed, and r²SCAN+rVV10, optB88-vdW and RPBE are single points on those structures. optB88-vdW is close kin to rev-vdW-DF2, so their agreement shows little, and RPBE has no dispersion, so it binds large fragments too weakly. A star marks what is adsorbed. Each fragment is alone in its cell on a clean face, where a film that grows is crowded and rough. Energies are electronic, with no zero-point energy unless they say so. Against 15 barriers of small molecules on Ru, Rh, Ir and NiAl, derived from measurements (three are those of functionals that match molecular beams, one of them RPBE), the mean absolute error was 0.41 eV (46% of the mean size) in rev-vdW-DF2, 0.50 (55%) in r²SCAN+rVV10, 0.35 (39%) in optB88-vdW and 0.16 (18%) in RPBE. On average rev-vdW-DF2 put the 7 from the gas 0.56 eV (77%) too low, the 5 splittings on the surface 0.29 eV (31%) too low and the 3 recombinations 0.28 eV (22%) too high. In rev-vdW-DF2, 29 differences between them of over 0.2 eV (0.87 on average) were 58% off, and 86% had the right sign. So rev-vdW-DF2 missed our pass mark (0.2 eV and 25%, with differences under 50% off and 85% right in sign). RPBE met it. Trends between faces are barely tested. No measured case had a halogen, a precursor or a large ligand, or was on Mo or a silicide."], "members": [{"member": "CoSi₂(111)", "rev-vdW-DF2": 1.01, "r²SCAN+rVV10": 1.15, "optB88-vdW": 1.08, "RPBE": 1.32}, {"member": "NiSi(010)", "rev-vdW-DF2": 0.97, "r²SCAN+rVV10": 1.04, "optB88-vdW": 1.01, "RPBE": 1.12}], "agreement": {"margin": 0.05, "all methods but RPBE": {"on_each_member's_sign": {"agree": 2, "disagree": 0}, "on_each_pair's_order": {"agree": 0, "disagree": 0, "too_close_to_tell": 1}}, "all methods": {"on_each_member's_sign": {"agree": 2, "disagree": 0}, "on_each_pair's_order": {"agree": 0, "disagree": 0, "too_close_to_tell": 1}}, "r²SCAN+rVV10 against rev-vdW-DF2": {"on_each_member's_sign": {"agree": 2, "disagree": 0}, "on_each_pair's_order": {"agree": 0, "disagree": 0, "too_close_to_tell": 1}, "mean_difference": 0.105, "mean_absolute_difference_as_percent_of_the_mean_size": 10.6, "mean_absolute_difference_in_changes_between_members_as_percent_of_their_mean_size": null}, "optB88-vdW against rev-vdW-DF2": {"on_each_member's_sign": {"agree": 2, "disagree": 0}, "on_each_pair's_order": {"agree": 0, "disagree": 0, "too_close_to_tell": 1}, "mean_difference": 0.055, "mean_absolute_difference_as_percent_of_the_mean_size": 5.6, "mean_absolute_difference_in_changes_between_members_as_percent_of_their_mean_size": null}, "RPBE against rev-vdW-DF2": {"on_each_member's_sign": {"agree": 2, "disagree": 0}, "on_each_pair's_order": {"agree": 0, "disagree": 0, "too_close_to_tell": 1}, "mean_difference": 0.23, "mean_absolute_difference_as_percent_of_the_mean_size": 23.2, "mean_absolute_difference_in_changes_between_members_as_percent_of_their_mean_size": null}}}]}